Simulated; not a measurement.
{"formula": "Hf2FeCo2", "space_group": "Immm", "property": "electric field gradients and quadrupole couplings", "method": {"name": "r²SCAN", "program": "dft", "known_error": "In our tests on 74 crystals, none a known magnet or with a U, 83 quadrupole couplings lay typically 10% from the measured ones, but small ones can be far off, and in four salts with nearly degenerate d orbitals Fe's Mössbauer splittings were mostly 1.6 to 3 times too large."}, "notes": ["The gradients are for atoms at rest. Vzz is the tensor's principal value of largest size. A coupling is the size of eQVzz/h, for the isotope's tabulated quadrupole moment Q (Stone, IAEA, INDC(NDS)-0833, 2021).", "Spin–orbit coupling is left out, which can move the gradients at and beside Hf. In our tests it moved some heavy elements' by next to nothing, and Bi's in Bi₂Se₃ by over half.", "The gradients are those of the magnetic state, whose order, uneven filling of the orbitals or slight distortion can give a site a gradient or an asymmetry that the structure's symmetry forbids. Where it makes a site's atoms differ, the largest is given. An NQR line leaves out the hyperfine field of that order, which would split it.", "The remaining notes are on the crystal's structure and ground state.", "r²SCAN puts the magnetic metals Cr, Fe and Co too low in energy beside many of their compounds, so one that has been made can seem unstable, most of all where that element is among its competing phases.", "r²SCAN can give a metal moments that are too large, or that the real one lacks, and can choose the wrong order."], "caution": "Some of these results are doubtful; see the notes after them.", "structure": {"cell": {"a": 3.842, "b": 5.14, "c": 7.673}, "sites": [["Hf", "4i", 0, 0, 0.2966], ["Fe", "2b", 0, 0.5, 0.5], ["Co", "4g", 0, 0.2635, 0]], "relaxed_in": "r²SCAN", "starting_structure": "a calculated one from the Alexandria database"}, "values": {"sites": {"Hf": {"Vzz_1e21_V_per_m2": -8.91, "asymmetry": 0.16, "isotope": "177Hf", "quadrupole_coupling_size_MHz": 726, "highest_NQR_line_MHz": 155}, "Fe": {"Vzz_1e21_V_per_m2": 6.77, "asymmetry": 0.73}, "Co": {"Vzz_1e21_V_per_m2": 4.8, "asymmetry": 0.39, "Vzz_axis": "along c", "isotope": "59Co", "quadrupole_coupling_size_MHz": 48.7, "highest_NQR_line_MHz": 10.3}}}, "ground_state": {"method": "r²SCAN", "program": "dft", "energy_above_hull_meV_per_atom": 126, "magnetic_order": "antiferromagnetic"}, "notes_on_the_results": {"notes": ["By Löwdin's projections, Co's d orbitals hold 7.87 electrons, and dxy + dx²−y² − (dxz + dyz)/2 − dz² is −0.02, with z along the axis of Vzz. These counts move charge from anions to cations, so they compare only between sites with like neighbours, and to about 0.03 electron. A positive imbalance makes Vzz more positive, but uneven p orbitals, which aren't counted, often outweigh it.", "At Hf and Fe, a coarser mesh of k-points may change the gradient by up to a quarter, or by 0.04 × 10²¹ V/m² where it is small.", "The remaining notes are on the crystal's structure and ground state.", "Against the structure on which the magnetic orders were first compared, the lowest one's relaxation strains the crystal by up to 2.8%."]}, "run_times": {"this_property": ["r²SCAN single point with electric field gradients, 2 runs (10 atoms, spin-polarised): 73 s (1,188 k-points) and 2.3 min (2,560 k-points) on 16 vCPUs (AMD EPYC).", "r²SCAN single point (10 atoms, 960 k-points, spin-polarised): 83 s on 16 vCPUs (AMD EPYC).", "Together these used 79 vCPU-minutes."]}}